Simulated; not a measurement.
{"formula": "Tl2CeNpO6", "space_group": "Fm-3m", "property": "Bader charges", "method": {"name": "r²SCAN+U (U = 1 eV on Ce and 1 eV on Np), with Bader's analysis of the density", "program": "our DFT code", "known_error": "In our tests on over 100 crystals, our DFT code's and VASP's mean charges of an element differed by 0.01 e in the median, and by about 0.3 e at most, in perchlorates, where our DFT code's match a calculation with all the electrons."}, "notes": ["A Bader charge is not an oxidation state: in a salt it's usually smaller, and in an alloy it also counts how the atoms share the space.", "Our own script averages the atoms' charges, and gives any maximum of the density on a bond between two like atoms of a non-metal or metalloid to those atoms.", "The values leave out spin–orbit coupling.", "The remaining notes are on the crystal's structure and ground state.", "The ground state's moments on neptunium are the spins alone, without the orbital moments that spin–orbit coupling brings. The real moments on neptunium, and their order, may be quite different, or they may vanish.", "In our tests on UO₂, CeO₂ and CeF₃, the gap in r²SCAN+U was about 1 to 3 eV too narrow (against the measured gaps in Chen and Kaltsoyannis, J. Phys. Chem. C 126, 11426, 2022; Lukens et al., Chemical Science, 2023; and Itoh et al., Journal of Luminescence, 2009).", "With spin–orbit coupling a gap in r²SCAN+U is usually too narrow, so it needn't be nearer the real one than the gap without.", "r²SCAN+U can choose the wrong magnetic order, or give one to a crystal that really has none."], "structure": {"cell": {"a": 8.668}, "sites": [["Tl", "8c", 0.25, 0.25, 0.25], ["Ce", "4a", 0, 0, 0], ["Np", "4b", 0.5, 0.5, 0.5], ["O", "24e", 0.2607, 0, 0]], "relaxed_in": "r²SCAN+U (U = 1 eV on Ce and 1 eV on Np)", "starting_structure": "a calculated one from the Alexandria database"}, "values": {"mean_charges_e": {"Tl": 0.76, "Ce": 2.42, "Np": 2.84, "O": -1.13}, "mean_basin_volumes_Å3": {"Tl": 25.3, "Ce": 15.5, "Np": 13.7, "O": 13.8}}, "ground_state": {"method": "r²SCAN+U", "program": "our DFT code", "energy_above_hull_meV_per_atom": 59, "magnetic_order": "antiferromagnetic"}, "run_times": {"this_property": ["Our DFT code, r²SCAN+U single point with Bader charges (20 atoms, 108 k-points, spin-polarised): 35 s on 16 vCPUs (Intel Xeon)."]}}